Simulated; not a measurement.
{"formula": "Bi2Sn2Se5", "space_group": "P-3m1", "property": "dielectric response", "method": {"name": "r²SCAN perturbation theory for the field, and r²SCAN+rVV10 finite displacements for the vibrations, at 0 K", "program": "dft", "known_error": "In our tests of r²SCAN on salts of Pb or Bi, without spin–orbit coupling, the static permittivity was typically 17% from the measured one and up to 68% (12 crystals), and the electronic permittivity was typically 26% too low where it was over 10 (6 crystals)."}, "notes": ["The indices and the reflectance, at normal incidence, hold well below the gap and above the vibrations, and the polarisability is by Clausius and Mossotti's relation. A single permittivity is a mean over directions, and the single index and the reflectance follow from the mean electronic permittivity. The principal indices are listed lowest first, and the birefringence is their spread.", "Tensors have x along a and y in the plane of a and b, and a Born tensor is that of the atom at its site's listed position, with a row for each direction of the field. An element's sites are numbered in the structure's order.", "The listed frequencies are harmonic, at Γ and transverse, with each degenerate set given once. Stability away from Γ wasn't calculated.", "The remaining notes are on the crystal's structure and ground state.", "Without spin–orbit coupling, the gap in r²SCAN+rVV10 of a compound of Pb, Bi or Po can be far wider than the real one, as it is in PbTe and Bi₂Te₃.", "With spin–orbit coupling a gap in r²SCAN+rVV10 is usually too narrow, so it needn't be nearer the real one than the gap without."], "caution": "Some of these results are doubtful; see the notes after them.", "structure": {"cell": {"a": 4.182, "c": 16.697}, "sites": [["Bi", "2c", 0, 0, 0.3261], ["Sn", "2d", "1/3", "2/3", 0.1061], ["Se", "1a", 0, 0, 0], ["Se", "2d", "1/3", "2/3", 0.4173], ["Se", "2d", "1/3", "2/3", 0.7904]], "relaxed_in": "r²SCAN+rVV10", "starting_structure": "a calculated one, made by putting other elements into a structure from the Materials Project or the Crystallography Open Database and relaxing it with the learned potential PET-OMat"}, "values": {"static_permittivity": 165, "electronic_permittivity": 21.8, "ionic_permittivity": 143, "refractive_index": 4.67, "principal_refractive_indices": [4.065, 4.946, 4.946], "birefringence": 0.881, "reflectance_below_the_gap": 0.419, "electronic_polarisability_Å3_per_formula_unit": 52.8, "static_permittivity_tensor": [[234, 0, 0], [0, 234, 0], [0, 0, 26.7]], "electronic_permittivity_tensor": [[24.5, 0, 0], [0, 24.5, 0], [0, 0, 16.5]], "born_charges_e": [{"site": "Bi", "mean": 5.91, "tensor": [[7.27, 0, 0], [0, 7.27, 0], [0, 0, 3.2]]}, {"site": "Sn", "mean": 4.76, "tensor": [[5.51, 0, 0], [0, 5.51, 0], [0, 0, 3.25]]}, {"site": "Se1", "mean": -4.62, "tensor": [[-5.32, 0, 0], [0, -5.32, 0], [0, 0, -3.21]]}, {"site": "Se2", "mean": -3.59, "tensor": [[-4.81, 0, 0], [0, -4.81, 0], [0, 0, -1.15]]}, {"site": "Se3", "mean": -4.77, "tensor": [[-5.31, 0, 0], [0, -5.31, 0], [0, 0, -3.69]]}], "infrared_active_frequencies_cm-1": [42, 49, 74, 117, 124, 133, 148, 174], "permittivity_that_each_adds": [15.5, 123, 0.16, 0.64, 3.21, 0.53, 0.0, 0.01], "other_optical_frequencies_cm-1": [25, 43, 62, 99, 115, 137, 165, 176], "highest_polar_longitudinal_frequency_cm-1": 174}, "ground_state": {"method": "r²SCAN+rVV10", "program": "dft", "energy_above_hull_meV_per_atom": 18, "magnetic_order": "none"}, "notes_on_the_results": {"notes": ["The least direct gap is only 0.46 eV in r²SCAN+rVV10, whose gaps are usually too narrow, and spin–orbit coupling is left out, so the electronic permittivity and the figures that follow from it may be far off.", "Of the 143 that the ions add to the mean permittivity, 123 comes from the vibration at 49 cm⁻¹ (kinetic energy 66% Se and 27% Bi) and 15.5 from that at 42 cm⁻¹ (68% Sn, 21% Bi and 12% Se). The polar vibrations' mean frequency, weighted by what each adds and taken over inverse squares, is 49 cm⁻¹.", "The lowest optical vibration's kinetic energy is 73% Bi and 20% Se, and the highest one's 68% Se and 32% Bi.", "Spin–orbit coupling closes the gap in r²SCAN+rVV10, so these values, which leave it out, may be far off.", "The structure's symmetry forbids piezoelectricity."]}, "run_times": {"this_property": ["r²SCAN+rVV10 finite-difference Γ-point phonons with their ground state, 2 runs (9 atoms): 73 s (225 k-points) and 3.3 min (784 k-points) on 16 vCPUs (AMD EPYC).", "r²SCAN DFPT permittivity and Born charges with their ground state (9 atoms, 225 k-points, 2,304-point k-mesh for the density and further k-points of its own for the field's response): 83 s on 16 vCPUs (AMD EPYC).", "Together these used 95 vCPU-minutes."]}}